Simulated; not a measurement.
{"material": "amorphous B₀.₆Dy₀.₄O₀.₉₁N₀.₃₉ on 4H-SiC", "family": "amorphous insulators on GaN and silicon carbide", "design": {"channel": "4H-SiC", "host": "B", "guest": "Dy", "share": 0.4, "nitrogen": 0.3}, "what": "one cell of amorphous B₀.₆Dy₀.₄O₀.₉₁N₀.₃₉", "formula": "Dy21B31N20O48", "method": "Quenched from the melt with the learned potential PET-MAD, which also gave the vibrations, and relaxed with its cell in r²SCAN (our DFT code). The gap with vibrations is from one snapshot, so its difference from the gap at rest is noisy. A gap is at Γ. It passes over one filled level for every 20 anions, and up to as many empty ones that are spread over fewer than ten atoms. The optical permittivity is from r²SCAN in VASP.", "check_against_measurements": {"summary": "Barriers for holes were compared with 18 photoemission values from three groups, mostly of simple oxides on GaN. A change of insulator within one group's values was 0.63 eV off, against 1.03 eV for predicting no change, but among the metal oxides alone it was hardly better than predicting no change. Barriers for electrons failed the same check (1.6 eV off, no better than no change), and oxynitrides, the interface's own dipole and the other properties are unchecked.", "properties": {"barrier for holes": {"bar": "missed, with an error in a change of 0.63 eV, where 0.5 was allowed and predicting no change gives 1.03", "least_change_taken_as_resolved": "0.65 eV"}}, "failed": {"barrier for electrons": "an error in a change of 1.63 eV, against a bar of 0.50 and 1.60 for predicting no change"}}, "known_limit": "Against 12 measured cases on GaN and SiC, ten of this method's conduction edges were within about 0.8 eV, as often high as low. MgO's was about 3 eV too low, and that of an oxide of Al and Ti 1.5 eV too high. So a change in the barrier for electrons between insulators was no better than predicting none. Where our DFT code holds a lanthanide's 4f shell in the core, it uses pslibrary's PAW files with an added f projector. That projector was set by agreement with VASP, so a repeat in VASP isn't wholly independent.", "caveats": ["The learned potential treated Dy as Y. DFT has Dy with its 4f shell in the core, so the edges leave out any 4f levels.", "By our own rule, a cell is partly crystallised if its cations' strongest Bragg peak is over half a perfect crystal's. Glassy ones have 0.15 to 0.4 of it, and some lie between.", "The hybrid's gaps of these glasses can miss those of real films by about 2 eV either way. Silica's is 9.9 eV against a measured 8.9 (Afanas'ev and Stesmans, 2000), and MgO's barriers on GaN are 2.3 eV for holes and 0.1 for electrons, against a measured 1.2 and 2.8 (Supardan and colleagues, 2019)."], "quench_ps": 14.4, "partly_crystallised": false, "density_g_cm3": 5.536, "optical_permittivity_zz": 3.6, "gap_ev": {"r2scan": 4.14, "hse06": 5.062, "dielectric_dependent_pbe0": 6.048, "dielectric_dependent_pbe0_with_vibrations": 5.672}, "cations": {"B": {"anions_around": 3.032, "median_bond_angstrom": 1.418}, "Dy": {"anions_around": 7.0, "median_bond_angstrom": 2.359}}, "largest_force_left_ev_angstrom": 0.052, "structure_from_learned_potential": {"lattice_angstrom": [[11.378, 0.0, 0.0], [0.0, 11.378, 0.0], [0.0, 0.0, 11.378]], "sites_fractional": [["O", 0.3594, 0.9203, 0.3054], ["N", 0.0223, 0.6443, 0.0049], ["Dy", 0.9137, 0.7954, 0.498], ["N", 0.7754, 0.2636, 0.6791], ["O", 0.0218, 0.8041, 0.6747], ["B", 0.0127, 0.1424, 0.6727], ["B", 0.261, 0.7652, 0.1179], ["O", 0.2083, 0.2808, 0.1458], ["O", 0.5108, 0.9333, 0.0207], ["Dy", 0.9614, 0.7889, 0.1575], ["O", 0.1104, 0.0351, 0.0149], ["O", 0.551, 0.8526, 0.2602], ["B", 0.6451, 0.9134, 0.7457], ["O", 0.233, 0.7367, 0.9975], ["B", 0.9749, 0.5552, 0.0835], ["O", 0.622, 0.5865, 0.1688], ["B", 0.4342, 0.6062, 0.5153], ["O", 0.0423, 0.0404, 0.4791], ["O", 0.9077, 0.5614, 0.7112], ["B", 0.6102, 0.6096, 0.8783], ["B", 0.3013, 0.4597, 0.9666], ["Dy", 0.1204, 0.9417, 0.7747], ["B", 0.1765, 0.4695, 0.5691], ["B", 0.8378, 0.5929, 0.6104], ["B", 0.8837, 0.9925, 0.268], ["N", 0.2634, 0.3852, 0.604], ["N", 0.6954, 0.0323, 0.9885], ["N", 0.2925, 0.038, 0.8822], ["B", 0.1078, 0.7291, 0.9735], ["O", 0.9527, 0.2822, 0.2836], ["Dy", 0.3692, 0.5787, 0.2658], ["O", 0.8953, 0.6007, 0.4999], ["O", 0.0038, 0.9735, 0.2251], ["Dy", 0.7338, 0.4308, 0.0839], ["O", 0.119, 0.454, 0.4581], ["B", 0.6515, 0.2833, 0.6655], ["Dy", 0.7781, 0.4426, 0.7912], ["N", 0.9331, 0.4398, 0.0558], ["N", 0.5221, 0.5644, 0.5789], ["O", 0.9767, 0.2462, 0.618], ["B", 0.5896, 0.9792, 0.9401], ["B", 0.9545, 0.3496, 0.9695], ["B", 0.4299, 0.8461, 0.2447], ["B", 0.856, 0.2693, 0.5837], ["O", 0.939, 0.2313, 0.9993], ["Dy", 0.5679, 0.153, 0.1236], ["O", 0.0585, 0.8226, 0.9147], ["O", 0.9468, 0.598, 0.1991], ["O", 0.3894, 0.2216, 0.5414], ["O", 0.1967, 0.2087, 0.9214], ["B", 0.6292, 0.5247, 0.2737], ["O", 0.0911, 0.7857, 0.4343], ["Dy", 0.4442, 0.4028, 0.7152], ["B", 0.9177, 0.0448, 0.4712], ["Dy", 0.3926, 0.839, 0.8802], ["O", 0.7315, 0.6124, 0.9102], ["N", 0.3417, 0.6452, 0.4554], ["O", 0.2016, 0.1094, 0.2547], ["O", 0.9765, 0.3696, 0.8513], ["N", 0.1372, 0.1199, 0.6613], ["B", 0.7662, 0.9698, 0.073], ["B", 0.2391, 0.4006, 0.1618], ["O", 0.845, 0.88, 0.3157], ["Dy", 0.6678, 0.9641, 0.41], ["O", 0.5859, 0.1264, 0.3292], ["O", 0.7622, 0.9555, 0.753], ["O", 0.5736, 0.5116, 0.8206], ["N", 0.5553, 0.9618, 0.8176], ["O", 0.7378, 0.4839, 0.3089], ["O", 0.2753, 0.8304, 0.7285], ["Dy", 0.147, 0.3293, 0.7609], ["O", 0.3365, 0.2313, 0.7715], ["N", 0.8384, 0.9898, 0.5511], ["N", 0.7048, 0.3139, 0.9271], ["B", 0.8901, 0.2215, 0.3668], ["B", 0.6936, 0.7701, 0.5971], ["O", 0.5046, 0.2328, 0.9614], ["O", 0.7917, 0.7188, 0.6515], ["B", 0.1931, 0.4021, 0.3734], ["O", 0.2441, 0.0161, 0.501], ["O", 0.536, 0.6994, 0.9153], ["N", 0.3826, 0.759, 0.1581], ["O", 0.6597, 0.2999, 0.1877], ["Dy", 0.4547, 0.0911, 0.6872], ["B", 0.1468, 0.0647, 0.5488], ["B", 0.6188, 0.4862, 0.5803], ["O", 0.8145, 0.0366, 0.1633], ["Dy", 0.1666, 0.9279, 0.3325], ["B", 0.2935, 0.1633, 0.8555], ["B", 0.8495, 0.0008, 0.6755], ["B", 0.2724, 0.1903, 0.2026], ["N", 0.5954, 0.3607, 0.5786], ["O", 0.7344, 0.5165, 0.6092], ["N", 0.5738, 0.2423, 0.758], ["Dy", 0.6002, 0.7626, 0.093], ["B", 0.1948, 0.0825, 0.9547], ["O", 0.2879, 0.4531, 0.8559], ["N", 0.8714, 0.0924, 0.3616], ["B", 0.5931, 0.2645, 0.8871], ["N", 0.2058, 0.4587, 0.2662], ["N", 0.3097, 0.4679, 0.0813], ["O", 0.1652, 0.7931, 0.1836], ["Dy", 0.9145, 0.7152, 0.8187], ["O", 0.6955, 0.7816, 0.4816], ["B", 0.303, 0.3001, 0.5212], ["Dy", 0.1968, 0.724, 0.5831], ["O", 0.1419, 0.5516, 0.6447], ["O", 0.5238, 0.0175, 0.5293], ["Dy", 0.928, 0.4728, 0.3583], ["Dy", 0.0312, 0.1557, 0.1525], ["O", 0.39, 0.1845, 0.2071], ["O", 0.7858, 0.8482, 0.0695], ["Dy", 0.8091, 0.1549, 0.8677], ["Dy", 0.403, 0.093, 0.3922], ["Dy", 0.643, 0.3092, 0.3798], ["O", 0.2587, 0.3042, 0.4058], ["O", 0.6152, 0.8235, 0.6726], ["O", 0.5301, 0.4818, 0.3255], ["N", 0.8368, 0.2913, 0.4599], ["N", 0.9411, 0.0618, 0.7376]]}, "structure_after_r2scan": {"lattice_angstrom": [[10.976, -0.059, -0.174], [-0.059, 11.41, -0.336], [-0.174, -0.336, 11.499]], "sites_fractional": [["O", 0.3693, 0.93, 0.2952], ["N", 0.0183, 0.6442, 0.002], ["Dy", 0.9108, 0.7922, 0.4939], ["N", 0.7751, 0.2611, 0.6755], ["O", 0.0192, 0.8147, 0.6686], ["B", 0.0155, 0.1368, 0.6699], ["B", 0.2675, 0.7583, 0.1129], ["O", 0.1871, 0.2845, 0.1714], ["O", 0.5216, 0.931, 0.0195], ["Dy", 0.9582, 0.7851, 0.1557], ["O", 0.1066, 0.0629, 0.9866], ["O", 0.5659, 0.8565, 0.253], ["B", 0.6352, 0.9122, 0.734], ["O", 0.2386, 0.7271, 0.9941], ["B", 0.9788, 0.5568, 0.0792], ["O", 0.6374, 0.579, 0.1583], ["B", 0.4359, 0.6095, 0.5158], ["O", 0.0498, 0.0279, 0.4802], ["O", 0.9116, 0.5581, 0.7039], ["B", 0.6128, 0.6148, 0.8651], ["B", 0.2913, 0.4554, 0.9854], ["Dy", 0.1146, 0.9548, 0.7952], ["B", 0.1779, 0.4889, 0.5948], ["B", 0.835, 0.5849, 0.6025], ["B", 0.8868, 0.9919, 0.2666], ["N", 0.2419, 0.3851, 0.6269], ["N", 0.7038, 0.0337, 0.9808], ["N", 0.3131, 0.0465, 0.8975], ["B", 0.1088, 0.7224, 0.9692], ["O", 0.9371, 0.2839, 0.2783], ["Dy", 0.3632, 0.5887, 0.2711], ["O", 0.8928, 0.5966, 0.4951], ["O", 0.0098, 0.969, 0.2169], ["Dy", 0.7448, 0.4057, 0.092], ["O", 0.1212, 0.4794, 0.4798], ["B", 0.645, 0.2693, 0.6598], ["Dy", 0.7793, 0.4411, 0.7884], ["N", 0.9462, 0.4371, 0.0557], ["N", 0.5131, 0.5489, 0.5781], ["O", 0.9818, 0.2358, 0.6136], ["B", 0.5951, 0.9756, 0.9333], ["B", 0.9533, 0.3409, 0.9731], ["B", 0.4407, 0.8491, 0.2394], ["B", 0.8574, 0.2651, 0.5819], ["O", 0.9159, 0.2319, 0.0105], ["Dy", 0.5571, 0.1337, 0.1295], ["O", 0.0668, 0.8145, 0.9082], ["O", 0.9467, 0.6009, 0.1941], ["O", 0.3578, 0.216, 0.5542], ["O", 0.2466, 0.2263, 0.9594], ["B", 0.6363, 0.5252, 0.2634], ["O", 0.0892, 0.7833, 0.4213], ["Dy", 0.4397, 0.3919, 0.716], ["B", 0.9221, 0.0432, 0.4699], ["Dy", 0.3903, 0.8445, 0.8814], ["O", 0.7384, 0.6311, 0.8897], ["N", 0.3515, 0.6642, 0.4546], ["O", 0.2016, 0.1141, 0.2702], ["O", 0.9708, 0.3435, 0.8544], ["N", 0.1452, 0.1108, 0.6656], ["B", 0.7714, 0.9729, 0.0665], ["B", 0.2152, 0.4063, 0.18], ["O", 0.8462, 0.8815, 0.3101], ["Dy", 0.6622, 0.9641, 0.411], ["O", 0.5852, 0.125, 0.3285], ["O", 0.7554, 0.9578, 0.7395], ["O", 0.579, 0.5102, 0.81], ["N", 0.5494, 0.9554, 0.8145], ["O", 0.7446, 0.4767, 0.3013], ["O", 0.2844, 0.869, 0.7208], ["Dy", 0.1598, 0.3044, 0.7829], ["O", 0.3427, 0.2286, 0.7829], ["N", 0.8374, 0.9923, 0.5439], ["N", 0.6837, 0.316, 0.9244], ["B", 0.8898, 0.222, 0.3668], ["B", 0.6848, 0.7642, 0.5862], ["O", 0.4819, 0.2114, 0.9463], ["O", 0.7823, 0.7098, 0.6428], ["B", 0.1915, 0.4256, 0.393], ["O", 0.2564, 0.9985, 0.5108], ["O", 0.5311, 0.6972, 0.9082], ["N", 0.3926, 0.7546, 0.1564], ["O", 0.6574, 0.2814, 0.1853], ["Dy", 0.4047, 0.0642, 0.6797], ["B", 0.1542, 0.0495, 0.5555], ["B", 0.612, 0.4711, 0.5786], ["O", 0.817, 0.0391, 0.1639], ["Dy", 0.1709, 0.9245, 0.3297], ["B", 0.3591, 0.1809, 0.8944], ["B", 0.846, 0.0013, 0.6677], ["B", 0.2642, 0.1998, 0.218], ["N", 0.5843, 0.3456, 0.5767], ["O", 0.7339, 0.5013, 0.6006], ["N", 0.5687, 0.2239, 0.7491], ["Dy", 0.6068, 0.7533, 0.0863], ["B", 0.2168, 0.1046, 0.9577], ["O", 0.2915, 0.45, 0.8749], ["N", 0.8836, 0.0926, 0.3612], ["B", 0.5795, 0.2538, 0.8738], ["N", 0.1817, 0.4718, 0.2831], ["N", 0.2854, 0.4673, 0.0997], ["O", 0.1707, 0.7881, 0.1792], ["Dy", 0.9098, 0.7179, 0.8081], ["O", 0.6916, 0.7797, 0.473], ["B", 0.2832, 0.306, 0.5355], ["Dy", 0.2053, 0.7503, 0.5771], ["O", 0.1764, 0.5888, 0.6587], ["O", 0.5175, 0.0233, 0.527], ["Dy", 0.9469, 0.4804, 0.3466], ["Dy", 0.021, 0.1505, 0.1519], ["O", 0.3863, 0.1991, 0.2132], ["O", 0.7885, 0.8515, 0.0601], ["Dy", 0.8002, 0.1585, 0.8572], ["Dy", 0.4014, 0.1043, 0.3952], ["Dy", 0.6455, 0.3151, 0.3751], ["O", 0.264, 0.3318, 0.4186], ["O", 0.6026, 0.8199, 0.6584], ["O", 0.5316, 0.493, 0.3143], ["N", 0.8373, 0.2895, 0.462], ["N", 0.9403, 0.0644, 0.7348]]}, "run_times": ["r²SCAN and HSE06 on the channel's crystal in our DFT code (8 atoms): 8 s on 16 vCPUs (Intel Xeon).", "melt, quench and vibrations of the glass with PET-MAD, 6 runs (120 atoms): 1,393 to 1,706 s each on 4 vCPUs (Intel Xeon).", "r²SCAN relaxation of the glass in our DFT code, 6 runs (120 atoms): 277 to 941 s each on 16 vCPUs (Intel Xeon).", "levels of the glass in our DFT code, once with HSE06 and twice with dielectric-dependent PBE0, 6 runs (120 atoms): 308 to 363 s each on 16 vCPUs (Intel Xeon).", "melt and quench of the insulator on the channel with PET-MAD, 10 runs (294 atoms): 1,207 to 2,501 s each on 16 vCPUs (AMD EPYC).", "r²SCAN relaxation of the stack in our DFT code, 10 runs (390 atoms): 227 to 602 s each on 16 vCPUs (Intel Xeon)."]}